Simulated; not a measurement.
{"formula": "K2WCl6", "space_group": "C2/m", "property": "effective masses", "method": {"name": "r²SCAN+U+rVV10 without spin–orbit coupling or phonons, as the bare bands' conductivity masses, averaged over each edge's carriers at 300 K", "program": "The DFT code and BoltzTraP2 26.3.1"}, "notes": ["A carrier's mass is the harmonic mean over directions.", "The distance to the next band is the least at one k-point, among the states within 0.1 eV of the edge.", "The masses are averaged over magnetic domains.", "Spin–orbit coupling on its heavy atoms can change the masses markedly.", "The moments are held in their order, which a real crystal may have lost at 300 K. Another order, even of nearly the same energy, can halve or double a heavy mass.", "These masses can depend strongly on the U, and with the same U two codes differed by a quarter in one of our tests. Real carriers in such a crystal may hop as small polarons, which are left out.", "The remaining notes are on the crystal's structure and ground state.", "The magnetic orders were compared without spin–orbit coupling, which is strong on W, and can change which is lowest.", "r²SCAN+U+rVV10 can choose the wrong magnetic order, or give one to a crystal that really has none.", "With a U, an order of the d orbitals can distort a crystal far more than it really does."], "caution": "Some of these results are doubtful; see the notes after them.", "values": {"electron_mass_mₑ": 5.3, "electron_masses_by_direction_mₑ": {"at 18° from the normal to the bc plane": 3.5, "along b": 6.7, "at 18° from c": 7.6}, "electron_density_of_states_mass_mₑ": 4.2, "effective_density_of_conduction_states_at_300_K_per_cm3": 2.1e+20, "distance_to_the_next_conduction_band_of_its_spin_eV": 0.94, "hole_mass_mₑ": 3.7, "hole_masses_by_direction_mₑ": {"at 24° from the normal to the bc plane": 2.3, "along b": 5.1, "at 24° from c": 5.9}, "hole_density_of_states_mass_mₑ": 3.4, "effective_density_of_valence_states_at_300_K_per_cm3": 1.6e+20, "distance_to_the_next_valence_band_of_its_spin_eV": 0.13}, "structure": {"cell": {"a": 11.805, "b": 6.932, "c": 7.177, "beta": 126.92}, "sites": [["K", "4i", 0.2476, 0, 0.7411], ["W", "2a", 0, 0, 0], ["Cl", "4i", 0.2487, 0, 0.299], ["Cl", "8j", 0.029, 0.2426, 0.7924]], "relaxed_in": "r²SCAN+U+rVV10 (U = 3 eV on W)", "starting_structure": "a calculated one from the Materials Project"}, "ground_state": {"method": "r²SCAN+U+rVV10", "program": "dft", "energy_above_hull_meV_per_atom": 0, "magnetic_order": "antiferromagnetic"}, "notes_on_the_results": {"notes": ["The magnetic cell is twice as large as the crystal's primitive cell. That folds the bands, so the next band can be the same one, brought from another wavevector.", "The remaining notes are on the crystal's structure and ground state.", "The crystal's relaxation began in space group Fm-3m with 9 atoms in the primitive cell, and didn't keep that symmetry.", "The gap in r²SCAN+U+rVV10 may be too narrow, but a U on Mo or W can also open a gap in a crystal that is really a metal."], "on_the_method": {"known_error": "We have no test on magnets or on bands as narrow as its electrons' and holes', whose masses depend strongly on the functional and the U, and whose real carriers often hop as small polarons."}}, "run_times": {"this_property": ["r²SCAN+U+rVV10 single point with band energies, 5 runs (18 atoms, 96 k-points, spin-polarised): from 23 s (bands at 32 k-points) to 61 s (bands at 320 k-points) on 16 vCPUs (AMD EPYC), summing to 3.8 min.", "BoltzTraP2, band interpolation and Boltzmann transport (18 atoms, 6 bands, 341 irreducible k-points): 4 s on 4 vCPUs (Intel Xeon).", "Together these used 60 vCPU-minutes."]}}